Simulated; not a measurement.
{"series": "Core levels after adsorption of H2S and the thiols, RSH, on hydroxylated anatase TiO₂(001), with 4.7 terminal OH per nm²", "what_changes": "the group R", "about": "These values are gathered from the members' own records, and the series may have further members that aren't given here. A pair of members is compared in the methods that have both. The methods disagree on it if two put it in opposite orders, each by more than any stated margin, and it's otherwise too close to tell if one is within that margin. Signs are counted likewise. A percentage is null where the mean size is within the margin. Agreement between methods doesn't show that they're right.", "quantities": [{"quantity": "S 2p3/2 binding energy from the clean face's vacuum level, in eV", "methods_and_checks": ["Plane-wave PAW DFT in VASP 6.6.1, as the difference of total energies with and without a core hole, corrected on a surface for the hole's periodic images. Each functional takes the same structure, which r²SCAN+rVV10 in our DFT code relaxed, mostly from a learned potential's proposal. Each element's binding energies are tied to one measured line, so the functionals' agreement on their size shows little, and it's their changes between members that test them. The runs have a frozen core, and on our test molecules r²SCAN's 2p shifts of Al, Si, P and S were on average 6 to 7% larger than all-electron PySCF's, by up to 0.6 eV, and some metals' were off by as large a share or more. A small shift whose initial- and final-state parts nearly cancel can be off by a larger one. A member with unlike atoms of an element gives the sort that its note names. Unless the quantity names an element, that atom can be of another element from one member to the next, as the one that binds comes first. Outside metals each face has its own zero, its vacuum level, so a change of binding energy between faces includes that of their potentials, and spectra wouldn't show it as it stands. Members can differ in their site and coverage, and their own records have the known errors."], "members": [{"member": "MeSH", "note": "2p3/2 of S in MeSH, bonded to H and C, and to Ti of the surface; its sort is unchecked against measurements", "r²SCAN": 169.23, "HSE06": 169.31, "PBEsol": 169.19}, {"member": "EtSH", "note": "2p3/2 of S in EtSH, bonded to H and C, and to Ti of the surface; its sort is unchecked against measurements", "r²SCAN": 168.96, "HSE06": 169.04, "PBEsol": 168.93}, {"member": "HexSH", "note": "2p3/2 of S in HexSH, bonded to H and C, and to Ti of the surface; its sort is unchecked against measurements", "r²SCAN": 168.96, "HSE06": 169.04, "PBEsol": 168.92}], "agreement": {"margin": 0.1, "all methods": {"on_each_member's_sign": {"agree": 3, "disagree": 0}, "on_each_pair's_order": {"agree": 2, "disagree": 0, "too_close_to_tell": 1}}, "HSE06 against r²SCAN": {"on_each_member's_sign": {"agree": 3, "disagree": 0}, "on_each_pair's_order": {"agree": 2, "disagree": 0, "too_close_to_tell": 1}, "mean_difference": 0.08, "mean_absolute_difference_as_percent_of_the_mean_size": 0.0, "mean_absolute_difference_in_changes_between_members_as_percent_of_their_mean_size": 0.0}, "PBEsol against r²SCAN": {"on_each_member's_sign": {"agree": 3, "disagree": 0}, "on_each_pair's_order": {"agree": 2, "disagree": 0, "too_close_to_tell": 1}, "mean_difference": -0.0367, "mean_absolute_difference_as_percent_of_the_mean_size": 0.0, "mean_absolute_difference_in_changes_between_members_as_percent_of_their_mean_size": 3.7}}}, {"quantity": "shift of the named atom's line from the free molecule's, in eV", "methods_and_checks": ["Plane-wave PAW DFT in VASP 6.6.1, as the difference of total energies with and without a core hole, corrected on a surface for the hole's periodic images. Each functional takes the same structure, which r²SCAN+rVV10 in our DFT code relaxed, mostly from a learned potential's proposal. Each element's binding energies are tied to one measured line, so the functionals' agreement on their size shows little, and it's their changes between members that test them. The runs have a frozen core, and on our test molecules r²SCAN's 2p shifts of Al, Si, P and S were on average 6 to 7% larger than all-electron PySCF's, by up to 0.6 eV, and some metals' were off by as large a share or more. A small shift whose initial- and final-state parts nearly cancel can be off by a larger one. A member with unlike atoms of an element gives the sort that its note names. Unless the quantity names an element, that atom can be of another element from one member to the next, as the one that binds comes first. Outside metals each face has its own zero, its vacuum level, so a change of binding energy between faces includes that of their potentials, and spectra wouldn't show it as it stands. Members can differ in their site and coverage, and their own records have the known errors."], "members": [{"member": "MeSH", "note": "2p3/2 of S in MeSH, bonded to H and C, and to Ti of the surface; counted from free MeSH's S bonded to H and C; its sort is unchecked against measurements", "r²SCAN": -0.23, "HSE06": -0.16, "PBEsol": -0.31}, {"member": "EtSH", "note": "2p3/2 of S in EtSH, bonded to H and C, and to Ti of the surface; counted from free EtSH's S bonded to H and C; its sort is unchecked against measurements", "r²SCAN": -0.21, "HSE06": -0.15, "PBEsol": -0.29}], "agreement": {"margin": 0.1, "all methods": {"on_each_member's_sign": {"agree": 2, "disagree": 0}, "on_each_pair's_order": {"agree": 0, "disagree": 0, "too_close_to_tell": 1}}, "HSE06 against r²SCAN": {"on_each_member's_sign": {"agree": 2, "disagree": 0}, "on_each_pair's_order": {"agree": 0, "disagree": 0, "too_close_to_tell": 1}, "mean_difference": 0.065, "mean_absolute_difference_as_percent_of_the_mean_size": 29.5, "mean_absolute_difference_in_changes_between_members_as_percent_of_their_mean_size": null}, "PBEsol against r²SCAN": {"on_each_member's_sign": {"agree": 2, "disagree": 0}, "on_each_pair's_order": {"agree": 0, "disagree": 0, "too_close_to_tell": 1}, "mean_difference": -0.08, "mean_absolute_difference_as_percent_of_the_mean_size": 36.4, "mean_absolute_difference_in_changes_between_members_as_percent_of_their_mean_size": null}}}, {"quantity": "C 1s binding energy from the clean face's vacuum level, in eV", "methods_and_checks": ["Plane-wave PAW DFT in VASP 6.6.1, as the difference of total energies with and without a core hole, corrected on a surface for the hole's periodic images. Each functional takes the same structure, which r²SCAN+rVV10 in our DFT code relaxed, mostly from a learned potential's proposal. Each element's binding energies are tied to one measured line, so the functionals' agreement on their size shows little, and it's their changes between members that test them. The runs have a frozen core, and on our test molecules r²SCAN's 2p shifts of Al, Si, P and S were on average 6 to 7% larger than all-electron PySCF's, by up to 0.6 eV, and some metals' were off by as large a share or more. A small shift whose initial- and final-state parts nearly cancel can be off by a larger one. A member with unlike atoms of an element gives the sort that its note names. Unless the quantity names an element, that atom can be of another element from one member to the next, as the one that binds comes first. Outside metals each face has its own zero, its vacuum level, so a change of binding energy between faces includes that of their potentials, and spectra wouldn't show it as it stands. Members can differ in their site and coverage, and their own records have the known errors."], "members": [{"member": "MeSH", "note": "1s of C in MeSH, bonded to 3 H and S; its sort is unchecked against measurements", "r²SCAN": 290.82, "HSE06": 290.87, "PBEsol": 290.74}, {"member": "EtSH", "note": "1s of C in EtSH, bonded to 2 H, C and S; its sort is unchecked against measurements", "r²SCAN": 290.88, "HSE06": 290.95, "PBEsol": 290.85}, {"member": "HexSH", "note": "1s of C in HexSH, bonded to 2 H, C and S; its sort is unchecked against measurements", "r²SCAN": 290.91, "HSE06": 290.98, "PBEsol": 290.88}], "agreement": {"margin": 0.1, "all methods": {"on_each_member's_sign": {"agree": 3, "disagree": 0}, "on_each_pair's_order": {"agree": 0, "disagree": 0, "too_close_to_tell": 3}}, "HSE06 against r²SCAN": {"on_each_member's_sign": {"agree": 3, "disagree": 0}, "on_each_pair's_order": {"agree": 0, "disagree": 0, "too_close_to_tell": 3}, "mean_difference": 0.0633, "mean_absolute_difference_as_percent_of_the_mean_size": 0.0, "mean_absolute_difference_in_changes_between_members_as_percent_of_their_mean_size": null}, "PBEsol against r²SCAN": {"on_each_member's_sign": {"agree": 3, "disagree": 0}, "on_each_pair's_order": {"agree": 0, "disagree": 0, "too_close_to_tell": 3}, "mean_difference": -0.0467, "mean_absolute_difference_as_percent_of_the_mean_size": 0.0, "mean_absolute_difference_in_changes_between_members_as_percent_of_their_mean_size": null}}}, {"quantity": "shift from the substrate's own line, of a surface atom that the species has changed, in eV", "methods_and_checks": ["Plane-wave PAW DFT in VASP 6.6.1, as the difference of total energies with and without a core hole, corrected on a surface for the hole's periodic images. Each functional takes the same structure, which r²SCAN+rVV10 in our DFT code relaxed, mostly from a learned potential's proposal. Each element's binding energies are tied to one measured line, so the functionals' agreement on their size shows little, and it's their changes between members that test them. The runs have a frozen core, and on our test molecules r²SCAN's 2p shifts of Al, Si, P and S were on average 6 to 7% larger than all-electron PySCF's, by up to 0.6 eV, and some metals' were off by as large a share or more. A small shift whose initial- and final-state parts nearly cancel can be off by a larger one. A member with unlike atoms of an element gives the sort that its note names. Unless the quantity names an element, that atom can be of another element from one member to the next, as the one that binds comes first. Outside metals each face has its own zero, its vacuum level, so a change of binding energy between faces includes that of their potentials, and spectra wouldn't show it as it stands. Members can differ in their site and coverage, and their own records have the known errors."], "members": [{"member": "MeSH", "note": "2p3/2 of surface Ti bonded to 5 O, and to S of the species; its sort is unchecked against measurements", "r²SCAN": -0.2, "HSE06": -0.28, "PBEsol": -0.16}, {"member": "EtSH", "note": "2p3/2 of surface Ti bonded to 5 O, and to S of the species; its sort is unchecked against measurements", "r²SCAN": -0.21, "HSE06": -0.29, "PBEsol": -0.17}, {"member": "HexSH", "note": "2p3/2 of surface Ti bonded to 5 O, and to S of the species; its sort is unchecked against measurements", "r²SCAN": -0.18, "HSE06": -0.26, "PBEsol": -0.14}], "agreement": {"margin": 0.1, "all methods": {"on_each_member's_sign": {"agree": 3, "disagree": 0}, "on_each_pair's_order": {"agree": 0, "disagree": 0, "too_close_to_tell": 3}}, "HSE06 against r²SCAN": {"on_each_member's_sign": {"agree": 3, "disagree": 0}, "on_each_pair's_order": {"agree": 0, "disagree": 0, "too_close_to_tell": 3}, "mean_difference": -0.08, "mean_absolute_difference_as_percent_of_the_mean_size": 40.7, "mean_absolute_difference_in_changes_between_members_as_percent_of_their_mean_size": null}, "PBEsol against r²SCAN": {"on_each_member's_sign": {"agree": 3, "disagree": 0}, "on_each_pair's_order": {"agree": 0, "disagree": 0, "too_close_to_tell": 3}, "mean_difference": 0.04, "mean_absolute_difference_as_percent_of_the_mean_size": 20.3, "mean_absolute_difference_in_changes_between_members_as_percent_of_their_mean_size": null}}}]}